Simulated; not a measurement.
{"formula": "CsC8", "space_group": "P6_222", "property": "electric field gradients and quadrupole couplings", "method": {"name": "r²SCAN", "program": "dft", "known_error": "In our tests on 74 crystals, 83 quadrupole couplings of various elements lay typically 10% from the measured ones, and within 25% four times in five, though small ones can be far off."}, "notes": ["The gradients are for atoms at rest. Vzz is the tensor's principal value of largest size. A coupling is the size of eQVzz/h, for the isotope's tabulated quadrupole moment Q (Stone, IAEA, INDC(NDS)-0833, 2021). A site's number counts its element's sites in the structure's order.", "At C1, C2 and C3, a coarser mesh of k-points may change the gradient by up to a quarter, or by 0.04 × 10²¹ V/m² where it is small."], "values": {"sites": {"Cs": {"Vzz_1e21_V_per_m2": -15.9, "asymmetry": 0.02, "Vzz_axis": "along c", "isotope": "133Cs", "quadrupole_coupling_size_MHz": 1.32, "highest_NQR_line_MHz": 0.282}, "C1": {"Vzz_1e21_V_per_m2": 1.64, "asymmetry": 0.01}, "C2": {"Vzz_1e21_V_per_m2": 1.63, "asymmetry": 0.01}, "C3": {"Vzz_1e21_V_per_m2": 1.64, "asymmetry": 0.0}}}, "structure": {"cell": {"a": 4.949, "c": 17.988}, "sites": [["Cs", "3c", 0.5, 0, 0], ["C", "6j", 0.1667, 0.3334, 0.5], ["C", "6j", 0.3333, 0.6666, 0.5], ["C", "12k", 0.1666, 0.3334, 0.8348]], "relaxed_in": "r²SCAN", "starting_structure": "a calculated one from the Materials Cloud three-dimensional crystals database, as copied in the data set Massive Atomic Diversity"}, "ground_state": {"method": "r²SCAN", "program": "dft", "energy_above_hull_meV_per_atom": 0, "magnetic_order": "none"}, "run_times": {"this_property": ["r²SCAN single point with electric field gradients, 2 runs (27 atoms): 9 s (243 k-points) and 12 s (363 k-points) on 16 vCPUs (AMD EPYC)."]}}